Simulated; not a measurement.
{"material": "amorphous B₀.₆Si₀.₄O₁.₄₆N₀.₁₆ on 4H-SiC", "family": "amorphous insulators on GaN and silicon carbide", "design": {"channel": "4H-SiC", "host": "B", "guest": "Si", "share": 0.4, "nitrogen": 0.1}, "what": "one cell of amorphous B₀.₆Si₀.₄O₁.₄₆N₀.₁₆", "formula": "B30N8O73Si20", "method": "Quenched from the melt with the learned potential PET-MAD, which also gave the vibrations, and relaxed with its cell in r²SCAN (our DFT code). The gap with vibrations is from one snapshot, so its difference from the gap at rest is noisy. A gap is at Γ. It passes over one filled level for every 20 anions, and up to as many empty ones that are spread over fewer than ten atoms. The optical permittivity is from r²SCAN in VASP.", "check_against_measurements": {"summary": "Barriers for holes were compared with 18 photoemission values from three groups, mostly of simple oxides on GaN. A change of insulator within one group's values was 0.63 eV off, against 1.03 eV for predicting no change, but among the metal oxides alone it was hardly better than predicting no change. Barriers for electrons failed the same check (1.6 eV off, no better than no change), and oxynitrides, the interface's own dipole and the other properties are unchecked.", "properties": {"barrier for holes": {"bar": "missed, with an error in a change of 0.63 eV, where 0.5 was allowed and predicting no change gives 1.03", "least_change_taken_as_resolved": "0.65 eV"}}, "failed": {"barrier for electrons": "an error in a change of 1.63 eV, against a bar of 0.50 and 1.60 for predicting no change"}}, "known_limit": "Against 12 measured cases on GaN and SiC, ten of this method's conduction edges were within about 0.8 eV, as often high as low. MgO's was about 3 eV too low, and that of an oxide of Al and Ti 1.5 eV too high. So a change in the barrier for electrons between insulators was no better than predicting none.", "caveats": ["By our own rule, a cell is partly crystallised if its cations' strongest Bragg peak is over half a perfect crystal's. Glassy ones have 0.15 to 0.4 of it, and some lie between.", "The hybrid's gaps of these glasses can miss those of real films by about 2 eV either way. Silica's is 9.9 eV against a measured 8.9 (Afanas'ev and Stesmans, 2000), and MgO's barriers on GaN are 2.3 eV for holes and 0.1 for electrons, against a measured 1.2 and 2.8 (Supardan and colleagues, 2019)."], "quench_ps": 13.8, "partly_crystallised": false, "density_g_cm3": 1.928, "optical_permittivity_zz": 2.166, "gap_ev": {"r2scan": 5.938, "hse06": 6.852, "dielectric_dependent_pbe0": 9.564, "dielectric_dependent_pbe0_with_vibrations": 9.339}, "cations": {"B": {"anions_around": 2.967, "median_bond_angstrom": 1.366}, "Si": {"anions_around": 4.0, "median_bond_angstrom": 1.622}}, "largest_force_left_ev_angstrom": 0.028, "structure_from_learned_potential": {"lattice_angstrom": [[12.296, 0.0, 0.0], [0.0, 12.296, 0.0], [0.0, 0.0, 12.296]], "sites_fractional": [["O", 0.0765, 0.0952, 0.1359], ["O", 0.3585, 0.9332, 0.1156], ["O", 0.9461, 0.5668, 0.8256], ["O", 0.0947, 0.2939, 0.5311], ["Si", 0.6656, 0.0087, 0.6158], ["N", 0.1335, 0.2107, 0.9537], ["B", 0.1274, 0.3747, 0.1509], ["O", 0.2965, 0.0118, 0.3281], ["B", 0.1237, 0.9394, 0.0098], ["O", 0.777, 0.2449, 0.4368], ["O", 0.9208, 0.9269, 0.6285], ["O", 0.95, 0.5972, 0.1048], ["O", 0.5778, 0.9439, 0.0958], ["N", 0.3652, 0.5038, 0.5061], ["B", 0.7184, 0.386, 0.6729], ["Si", 0.9068, 0.5027, 0.7184], ["N", 0.9176, 0.1533, 0.0079], ["O", 0.6355, 0.0011, 0.9235], ["O", 0.0398, 0.5398, 0.2995], ["B", 0.3115, 0.0121, 0.055], ["O", 0.4081, 0.5212, 0.9842], ["B", 0.5685, 0.8337, 0.0947], ["O", 0.659, 0.7774, 0.0641], ["Si", 0.1439, 0.803, 0.7195], ["O", 0.3644, 0.0694, 0.6826], ["O", 0.5985, 0.5961, 0.0475], ["Si", 0.4203, 0.0119, 0.5782], ["Si", 0.3192, 0.1183, 0.4028], ["B", 0.3627, 0.6019, 0.9283], ["O", 0.7249, 0.2659, 0.0597], ["O", 0.1286, 0.6896, 0.1769], ["B", 0.2934, 0.1377, 0.7306], ["O", 0.0412, 0.3091, 0.1241], ["B", 0.5692, 0.1986, 0.2543], ["Si", 0.5091, 0.3492, 0.6402], ["Si", 0.2651, 0.8158, 0.5029], ["O", 0.9714, 0.7242, 0.9285], ["O", 0.1751, 0.7845, 0.5933], ["Si", 0.6591, 0.1976, 0.7346], ["B", 0.107, 0.0894, 0.2402], ["O", 0.198, 0.4349, 0.6483], ["Si", 0.8055, 0.1656, 0.0936], ["B", 0.2991, 0.7085, 0.8479], ["B", 0.439, 0.4334, 0.4499], ["O", 0.5229, 0.1995, 0.0062], ["Si", 0.7724, 0.1561, 0.3352], ["O", 0.404, 0.4029, 0.702], ["O", 0.29, 0.7519, 0.1057], ["N", 0.0421, 0.5164, 0.504], ["B", 0.3442, 0.6167, 0.5335], ["O", 0.1279, 0.4809, 0.1221], ["O", 0.3469, 0.9079, 0.5466], ["O", 0.5344, 0.2302, 0.6931], ["O", 0.4623, 0.4523, 0.3437], ["Si", 0.0831, 0.4134, 0.5867], ["O", 0.1046, 0.9285, 0.7296], ["B", 0.9216, 0.7624, 0.3925], ["Si", 0.9356, 0.049, 0.9122], ["B", 0.3734, 0.8238, 0.1132], ["Si", 0.6252, 0.277, 0.9742], ["B", 0.4584, 0.1542, 0.0853], ["B", 0.0233, 0.5738, 0.4013], ["B", 0.2241, 0.2514, 0.2765], ["O", 0.6475, 0.1335, 0.2975], ["O", 0.6819, 0.1146, 0.5378], ["O", 0.2506, 0.7918, 0.7973], ["B", 0.735, 0.2144, 0.5367], ["O", 0.4852, 0.3479, 0.5091], ["O", 0.9711, 0.0817, 0.7884], ["O", 0.1392, 0.1807, 0.2951], ["O", 0.0297, 0.968, 0.9573], ["O", 0.896, 0.5984, 0.6254], ["B", 0.8556, 0.9467, 0.3557], ["O", 0.2566, 0.6089, 0.8852], ["O", 0.5406, 0.9696, 0.6062], ["O", 0.3021, 0.154, 0.8418], ["O", 0.0541, 0.7127, 0.7542], ["B", 0.2182, 0.181, 0.9017], ["B", 0.9922, 0.6681, 0.8358], ["O", 0.8197, 0.9895, 0.8874], ["O", 0.583, 0.4002, 0.9661], ["O", 0.219, 0.1197, 0.4873], ["N", 0.7379, 0.2718, 0.6405], ["O", 0.4052, 0.7015, 0.8895], ["Si", 0.0592, 0.5797, 0.1746], ["O", 0.7891, 0.4484, 0.7303], ["O", 0.2102, 0.1927, 0.6825], ["B", 0.1802, 0.7661, 0.1171], ["O", 0.3589, 0.1127, 0.0537], ["Si", 0.5237, 0.4906, 0.0405], ["O", 0.4886, 0.1531, 0.1916], ["O", 0.2166, 0.3379, 0.2092], ["Si", 0.3189, 0.4799, 0.637], ["O", 0.4991, 0.4412, 0.1586], ["O", 0.3338, 0.7065, 0.4713], ["O", 0.9224, 0.7505, 0.2804], ["Si", 0.8957, 0.6926, 0.0326], ["N", 0.692, 0.0615, 0.7422], ["B", 0.6768, 0.6718, 0.0353], ["O", 0.4752, 0.7812, 0.1227], ["N", 0.8795, 0.8638, 0.4374], ["B", 0.8894, 0.8276, 0.2076], ["O", 0.5697, 0.3065, 0.2786], ["O", 0.8372, 0.1864, 0.2221], ["B", 0.652, 0.9995, 0.0348], ["O", 0.1206, 0.8486, 0.0742], ["O", 0.8277, 0.0485, 0.3888], ["N", 0.9661, 0.6694, 0.4459], ["O", 0.8599, 0.9275, 0.2461], ["O", 0.9924, 0.4104, 0.6823], ["O", 0.2001, 0.8573, 0.3956], ["O", 0.1088, 0.9887, 0.2902], ["O", 0.7404, 0.9101, 0.5719], ["O", 0.2194, 0.9959, 0.9934], ["B", 0.8491, 0.8997, 0.5484], ["B", 0.2015, 0.9527, 0.3395], ["O", 0.615, 0.4266, 0.6622], ["B", 0.7179, 0.0161, 0.8506], ["B", 0.9642, 0.6011, 0.5402], ["O", 0.7313, 0.0573, 0.084], ["B", 0.5095, 0.3981, 0.2597], ["O", 0.3194, 0.2312, 0.3325], ["O", 0.8837, 0.805, 0.1005], ["O", 0.6739, 0.2441, 0.8564], ["Si", 0.008, 0.0075, 0.6861], ["O", 0.3207, 0.6147, 0.6462], ["O", 0.7775, 0.6463, 0.9966], ["Si", 0.0444, 0.1972, 0.0535], ["O", 0.4267, 0.0968, 0.4755], ["Si", 0.1397, 0.1774, 0.5719], ["O", 0.0421, 0.093, 0.5929]]}, "structure_after_r2scan": {"lattice_angstrom": [[12.377, 0.08, -0.152], [0.08, 12.329, -0.012], [-0.152, -0.012, 12.227]], "sites_fractional": [["O", 0.0775, 0.0999, 0.1344], ["O", 0.3689, 0.9338, 0.1081], ["O", 0.9469, 0.5689, 0.8198], ["O", 0.0964, 0.2928, 0.5304], ["Si", 0.6653, 0.0069, 0.6137], ["N", 0.1256, 0.2114, 0.9483], ["B", 0.1278, 0.3749, 0.1482], ["O", 0.2912, 0.0111, 0.3265], ["B", 0.1232, 0.942, 0.0131], ["O", 0.7776, 0.2428, 0.4408], ["O", 0.9186, 0.9305, 0.6275], ["O", 0.9592, 0.6017, 0.1077], ["O", 0.5873, 0.9379, 0.0948], ["N", 0.3568, 0.5023, 0.508], ["B", 0.7184, 0.3831, 0.674], ["Si", 0.9069, 0.5018, 0.7133], ["N", 0.9137, 0.1545, 0.0086], ["O", 0.6375, 0.0015, 0.9228], ["O", 0.0573, 0.5461, 0.3017], ["B", 0.313, 0.0141, 0.0556], ["O", 0.4114, 0.5276, 0.9905], ["B", 0.5732, 0.8298, 0.0788], ["O", 0.6588, 0.7741, 0.0374], ["Si", 0.1398, 0.806, 0.721], ["O", 0.3664, 0.0636, 0.6897], ["O", 0.6111, 0.5887, 0.0466], ["Si", 0.4192, 0.0079, 0.5828], ["Si", 0.3134, 0.1147, 0.4058], ["B", 0.3645, 0.6048, 0.9298], ["O", 0.7205, 0.265, 0.0628], ["O", 0.1435, 0.6886, 0.1733], ["B", 0.2933, 0.1313, 0.7344], ["O", 0.0403, 0.3132, 0.1193], ["B", 0.5681, 0.2031, 0.2581], ["Si", 0.5079, 0.3498, 0.6417], ["Si", 0.261, 0.8167, 0.5057], ["O", 0.9731, 0.7236, 0.9273], ["O", 0.1715, 0.7894, 0.5949], ["Si", 0.6564, 0.1953, 0.7348], ["B", 0.1031, 0.0939, 0.2411], ["O", 0.199, 0.4298, 0.6535], ["Si", 0.8046, 0.1661, 0.0953], ["B", 0.298, 0.7091, 0.8477], ["B", 0.432, 0.4348, 0.4512], ["O", 0.5212, 0.1951, 0.0074], ["Si", 0.7734, 0.1565, 0.3366], ["O", 0.4065, 0.4056, 0.7054], ["O", 0.295, 0.7561, 0.0938], ["N", 0.0472, 0.5167, 0.5053], ["B", 0.3348, 0.6148, 0.5358], ["O", 0.1319, 0.4809, 0.1204], ["O", 0.3464, 0.9044, 0.5507], ["O", 0.5322, 0.2289, 0.6909], ["O", 0.456, 0.4565, 0.3456], ["Si", 0.0849, 0.4116, 0.5877], ["O", 0.1007, 0.9311, 0.7334], ["B", 0.9289, 0.765, 0.392], ["Si", 0.9327, 0.0494, 0.9134], ["B", 0.3799, 0.8243, 0.1014], ["Si", 0.6202, 0.2737, 0.9754], ["B", 0.4565, 0.1558, 0.0875], ["B", 0.0344, 0.5778, 0.4034], ["B", 0.22, 0.2511, 0.2792], ["O", 0.649, 0.137, 0.2964], ["O", 0.6798, 0.1131, 0.537], ["O", 0.2468, 0.7935, 0.8002], ["B", 0.734, 0.2115, 0.539], ["O", 0.4806, 0.3499, 0.5103], ["O", 0.9649, 0.0833, 0.7893], ["O", 0.1337, 0.1847, 0.2978], ["O", 0.0291, 0.9699, 0.9592], ["O", 0.8937, 0.5937, 0.617], ["B", 0.8558, 0.9462, 0.3546], ["O", 0.2571, 0.6117, 0.8891], ["O", 0.5413, 0.967, 0.6059], ["O", 0.2954, 0.1447, 0.8469], ["O", 0.0513, 0.716, 0.7521], ["B", 0.2108, 0.176, 0.9024], ["B", 0.9916, 0.6695, 0.8326], ["O", 0.82, 0.9866, 0.8884], ["O", 0.5745, 0.3957, 0.9673], ["O", 0.2128, 0.1124, 0.4874], ["N", 0.7355, 0.2683, 0.6431], ["O", 0.4058, 0.7004, 0.8843], ["Si", 0.0708, 0.5826, 0.1755], ["O", 0.7915, 0.4471, 0.7263], ["O", 0.214, 0.1894, 0.6814], ["B", 0.1869, 0.7681, 0.1134], ["O", 0.3564, 0.1153, 0.0576], ["Si", 0.5277, 0.4914, 0.0436], ["O", 0.4864, 0.1596, 0.1946], ["O", 0.2159, 0.3346, 0.2083], ["Si", 0.3165, 0.4785, 0.6402], ["O", 0.5085, 0.4478, 0.1644], ["O", 0.3251, 0.705, 0.4741], ["O", 0.9353, 0.7557, 0.2792], ["Si", 0.9004, 0.6925, 0.0317], ["N", 0.6919, 0.0599, 0.7413], ["B", 0.6831, 0.6665, 0.0252], ["O", 0.4805, 0.778, 0.1042], ["N", 0.8801, 0.8631, 0.4361], ["B", 0.8941, 0.8297, 0.206], ["O", 0.5661, 0.3093, 0.2875], ["O", 0.8379, 0.1874, 0.225], ["B", 0.6561, 0.998, 0.0347], ["O", 0.1221, 0.8514, 0.0782], ["O", 0.8276, 0.0474, 0.3894], ["N", 0.9737, 0.6719, 0.4464], ["O", 0.8598, 0.9282, 0.2441], ["O", 0.9933, 0.4092, 0.6801], ["O", 0.1961, 0.8604, 0.3973], ["O", 0.1032, 0.9936, 0.2917], ["O", 0.7398, 0.9087, 0.5682], ["O", 0.2173, 0.9985, 0.9981], ["B", 0.848, 0.9, 0.5463], ["B", 0.1963, 0.9546, 0.34], ["O", 0.6147, 0.4238, 0.6654], ["B", 0.7182, 0.0145, 0.8504], ["B", 0.9665, 0.6003, 0.5377], ["O", 0.7328, 0.0577, 0.0857], ["B", 0.5093, 0.4027, 0.2654], ["O", 0.314, 0.2291, 0.3388], ["O", 0.8829, 0.805, 0.0985], ["O", 0.669, 0.241, 0.8583], ["Si", 0.004, 0.0104, 0.6874], ["O", 0.3133, 0.6128, 0.6496], ["O", 0.7854, 0.641, 0.9945], ["Si", 0.0412, 0.2001, 0.0503], ["O", 0.4205, 0.0938, 0.4809], ["Si", 0.1383, 0.1751, 0.5724], ["O", 0.0398, 0.0958, 0.5959]]}, "run_times": ["r²SCAN and HSE06 on the channel's crystal in our DFT code (8 atoms): 8 s on 16 vCPUs (Intel Xeon).", "melt, quench and vibrations of the glass with PET-MAD, 6 runs (131 atoms): 1,328 to 3,482 s each on 4 vCPUs (AMD EPYC, Intel Xeon).", "r²SCAN relaxation of the glass in our DFT code, 6 runs (131 atoms): 194 to 590 s each on 16 vCPUs (Intel Xeon).", "levels of the glass in our DFT code, once with HSE06 and twice with dielectric-dependent PBE0, 6 runs (131 atoms): 362 to 572 s each on 16 vCPUs (Intel Xeon).", "melt and quench of the insulator on the channel with PET-MAD, 10 runs (297 atoms): 783 to 3,584 s each on 16 vCPUs (AMD EPYC, Intel Xeon).", "r²SCAN relaxation of the stack in our DFT code, 10 runs (393 atoms): 177 to 588 s each on 16 vCPUs (Intel Xeon)."]}